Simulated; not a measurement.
{"series": "Substitutes for As, and its vacancy, at the 30° Shockley partial (As core) in GaAs", "what_changes": "the defect", "about": "These values are gathered from the members' own records, and the series may have further members that aren't given here. A pair of members is compared in the methods that have both. The methods disagree on it if two put it in opposite orders, each by more than any stated margin, and it's otherwise too close to tell if one is within that margin. Signs are counted likewise. A percentage is null where the mean size is within the margin. Agreement between methods doesn't show that they're right.", "quantities": [{"quantity": "the binding energy at the best place found, with the Fermi level at mid-gap unless a note says otherwise, in eV (positive for attraction)", "methods_and_checks": ["Plane-wave PAW DFT, on periodic arrays of dislocations 1 to 4 nm apart. r²SCAN relaxed the structures, and the other methods are single points. This kind of calculation missed its small check against measurements. In Si, r²SCAN binds neutral O 44% and neutral B 90% more strongly than measured, and neutral Au 53% more weakly, though measurements average over sites. A weaker check of sites, mostly against images of nitride alloys, passed with 9 of 10: in eight cases in GaN, AlN and diamond (four from one experiment) r²SCAN puts the solute on the observed side of the core, as its size alone would, and in GaN it picks the dislocation that gathers more Al, but not the one that gathers more Mg. Binding energies in other hosts, and the charge levels, are unchecked."], "members": [{"member": "vacancy", "note": "Its charge is −1 at the core and +1 in the perfect crystal. Its record lists doubts.", "r²SCAN": 1.81, "HSE06": 1.73, "dielectric-dependent r²SCAN hybrid": 1.85}, {"member": "C", "note": "Its charge is −1 at the core and −1 in the perfect crystal. Its record lists doubts.", "r²SCAN": 0.54, "HSE06": 0.55, "dielectric-dependent r²SCAN hybrid": 0.56}, {"member": "N", "note": "Its charge is −2 at the core and 0 in the perfect crystal. Its record lists doubts."}, {"member": "O", "note": "Its charge is −1 at the core and +1 in the perfect crystal. Its record lists doubts.", "r²SCAN": 1.92, "HSE06": 1.86, "dielectric-dependent r²SCAN hybrid": 1.97}, {"member": "Si", "note": "Its charge is −1 at the core and −1 in the perfect crystal. Its record lists doubts.", "r²SCAN": 0.61, "HSE06": 0.64}, {"member": "P", "r²SCAN": 0.11, "HSE06": 0.11, "dielectric-dependent r²SCAN hybrid": 0.11}, {"member": "S", "note": "Its charge is −1 at the core and +1 in the perfect crystal. Its record lists doubts.", "r²SCAN": 0.91, "dielectric-dependent r²SCAN hybrid": 0.95}, {"member": "Ga", "note": "Its charge is −1 at the core and −1 in the perfect crystal. Its record lists doubts.", "r²SCAN": 1.21, "HSE06": 1.26, "dielectric-dependent r²SCAN hybrid": 1.25}, {"member": "Ge", "note": "Its charge is −1 at the core and −1 in the perfect crystal. Its record lists doubts.", "r²SCAN": 0.61, "HSE06": 0.64, "dielectric-dependent r²SCAN hybrid": 0.64}, {"member": "Se", "note": "Its charge is −1 at the core and +1 in the perfect crystal. Its record lists doubts.", "r²SCAN": 0.7, "HSE06": 0.59, "dielectric-dependent r²SCAN hybrid": 0.72}, {"member": "Sb", "r²SCAN": 0.24, "HSE06": 0.24, "dielectric-dependent r²SCAN hybrid": 0.24}, {"member": "Te", "note": "Its charge is −1 at the core and +1 in the perfect crystal. Its record lists doubts.", "r²SCAN": 0.5, "HSE06": 0.39, "dielectric-dependent r²SCAN hybrid": 0.51}, {"member": "Bi", "r²SCAN": 0.39, "HSE06": 0.36, "dielectric-dependent r²SCAN hybrid": 0.38}]}]}